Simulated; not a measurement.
{"formula": "Am2Zr2O7", "space_group": "Fd-3m", "property": "orbital make-up of the electronic states", "method": {"name": "r²SCAN, with Löwdin's projections of the states", "program": "our DFT code", "known_error": "In our tests on 61 crystals, our DFT code and VASP agreed within 0.05 eV on a centre and 1 point on a share nine times in ten, but another choice of orbitals often changes a share by 10 to 60% of itself, and typically moves a centre by 0.1 eV, or by 0.3 for an early metal's d and 0.7 for a metal's p."}, "notes": ["Our DFT code projects the states on free atoms' orbitals, made orthogonal by Löwdin's method, and our own script averages over energy, so counts and shares are approximate.", "A shell's centre is the mean energy of the middle 80% of its filled states, over all its element's atoms, and its marks are the means around their 10% and 90% points. Its count includes its share of the bonds, so a formally empty shell has one too.", "What a shell has below the lowest energy that is counted, as in the 2s bands of N, O and F, is left out, so its count can be short.", "Energies are from the valence-band top, and states are counted down to −12 eV. A shell may have gaps between its marks, so its centre is a mean and needn't be a level. Weight in a distant band can pull a mark far out, and the centre too.", "In reality the 5f states of Am are much changed by spin–orbit coupling and by correlation, which are left out, so their figures are only a rough guide.", "The shares of the highest filled and the lowest empty state are means over any states that are degenerate with them. Those within 0.3 eV can differ, since a flatter band nearby can outweigh that state.", "The rest of the states lies in shells that aren't named, such as most elements' outer s, or in no orbital, as between the atoms. Most metals' empty p shells aren't projected on, so their neighbours' counts and shares take in part of that weight.", "The d shell of Am is wide enough to take in part of the neighbours' states, so its weight in the filled states can be too high.", "The remaining notes are on the crystal's structure and ground state.", "Nearly all the compounds of Am from which the hull is built are copies of like elements' compounds, so a missing competing phase is likelier than usual.", "A partly filled 5f shell has several states in r²SCAN, and a calculation can end in one that is up to 0.1 eV per atom above the lowest, with another gap and another ranking of the magnetic orders. In our tests against measurement, r²SCAN bound trivalent americium too weakly, by about 0.8 eV for each Am atom, and tetravalent by 0.4. So it can make americium divalent where it really isn't.", "The ground state's moments on americium are the spins alone, without the orbital moments that spin–orbit coupling brings. In trivalent americium, the usual kind, the orbital moment cancels the spin, so americium may really have no moment.", "r²SCAN puts the filled 5f levels of americium too high and the empty ones too low, so the real gap may be much wider than r²SCAN's, as it was by 1.5 to 2 eV in our tests of three dioxides.", "The ground state's two gaps alone don't show whether spin–orbit coupling has inverted the bands.", "With spin–orbit coupling a gap in r²SCAN is usually too narrow, unless the bands are inverted, so it needn't be nearer the real one than the gap without.", "r²SCAN can choose the wrong magnetic order, or give one to a crystal that really has none."], "structure": {"origin_choice": 2, "cell": {"a": 10.66}, "sites": [["Am", "16c", 0, 0, 0], ["Zr", "16d", 0.5, 0.5, 0.5], ["O", "8a", 0.125, 0.125, 0.125], ["O", "48f", 0.4145, 0.125, 0.125]], "relaxed_in": "r²SCAN", "starting_structure": "a guess, made by putting other elements into another crystal's structure, with its cell estimated from like compounds, by learned potentials and a fit to DFT's volumes"}, "values": {"filled_shells": {"Am 6d": {"electrons_per_atom": 1.1, "centre_eV": -4.75, "lower_mark_eV": -5.8, "upper_mark_eV": -3.0}, "Am 5f": {"electrons_per_atom": 6.3, "centre_eV": -0.92, "lower_mark_eV": -2.5, "upper_mark_eV": -0.3}, "Zr 4d": {"electrons_per_atom": 1.7, "centre_eV": -5.08, "lower_mark_eV": -5.9, "upper_mark_eV": -3.5}, "O 2p": {"electrons_per_atom": 4.9, "centre_eV": -4.09, "lower_mark_eV": -5.6, "upper_mark_eV": -2.7}}, "shares_within_0.3_eV_of_the_valence_band_top_percent": {"Am 5f": 82, "O 2p": 14, "Am 6d": 2, "Zr 4d": 1, "the rest": 2}, "shares_within_0.3_eV_of_the_conduction_band_bottom_percent": {"Am 5f": 83, "O 2p": 12, "Am 6d": 1, "Zr 4d": 1, "the rest": 3}, "shares_of_the_highest_filled_state_percent": {"Am 5f": 81, "O 2p": 17, "the rest": 2}, "shares_of_the_lowest_empty_state_percent": {"Am 5f": 90, "O 2p": 5, "the rest": 5}, "other_spins_edge_below_the_valence_band_top_eV": 2.3, "other_spins_edge_above_the_conduction_band_bottom_eV": 1.16, "top_and_bottom_have_opposite_spins": false}, "ground_state": {"method": "r²SCAN", "program": "our DFT code", "energy_above_hull_meV_per_atom": 0, "magnetic_order": "ferromagnetic"}, "run_times": {"this_property": ["Our DFT code, r²SCAN single point with density of states (22 atoms, 5×5×5 k-mesh, 9×9×9 k-mesh for the density of states, spin-polarised): 23 s on 16 vCPUs (AMD EPYC)."]}}